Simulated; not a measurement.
{"formula": "GaAl2N3", "space_group": "Cm", "property": "point defect", "of": {"defect": "Si on Ga's site", "site": ["Ga", "2a", 0, 0, 0]}, "method": {"name": "r²SCAN supercell at one k-point, searched from several starting structures in PBEsol, corrected for its size, and set against HSE06's band edges", "program": "VASP 6.6.1, with our DFT code for the band edges and the permittivity, and pydefect 0.10.1 for the correction", "known_error": "Twenty donors' levels were 0.15 eV from measured ones on average, but the seven deeper than 0.1 eV were 0.4 off and the worst 1.4; formation energies were 0.5 eV off for Schottky and Frenkel pairs, nearly all in halides, and a like calculation of neutral oxygen vacancies was 0.8 eV off."}, "notes": ["The remaining notes are on the crystal's structure and ground state.", "The gap in r²SCAN is typically 20 to 30% too narrow, by our tests."], "caution": "Some of these results are doubtful; see the notes after them.", "values": {"host_band_gap_eV": 4.68, "stable_charges": [1, 0], "transition_levels": [{"charges": "+1/0", "above_valence_band_eV": 4.63, "below_conduction_band_eV": 0.05, "kind": "shallow donor"}], "formation_energy_with_fermi_level_at_valence_band_top_eV": {"+1": -2.73, "0": 1.91}, "formation_energy_with_fermi_level_in_mid_gap_eV": -0.38, "growth_for_these_energies": {"favours_the_defect": "most", "chemical_potentials_from_elements_at_0_K_eV": {"Si": -1.25, "Ga": 0.0}, "in_equilibrium_with": ["the phases into which the crystal would decompose, in its place", "elemental Ga", "solid AlN from the Materials Project", "solid Si₃N₄ from the Materials Project"]}}, "structure": {"cell": {"a": 11.475, "b": 3.131, "c": 7.414, "beta": 104.81}, "sites": [["Ga", "2a", 0, 0, 0], ["Ga", "2a", 0.3325, 0, 0.6641], ["Al", "2a", 0.0556, 0, 0.6086], ["Al", "2a", 0.3866, 0, 0.2773], ["Al", "2a", 0.6655, 0, 0.3325], ["Al", "2a", 0.7208, 0, 0.945], ["N", "2a", 0.1281, 0, 0.8691], ["N", "2a", 0.1785, 0, 0.4785], ["N", "2a", 0.4621, 0, 0.5367], ["N", "2a", 0.5144, 0, 0.1574], ["N", "2a", 0.7913, 0, 0.2067], ["N", "2a", 0.8451, 0, 0.8202]], "relaxed_in": "r²SCAN", "starting_structure": "a calculated one from the Materials Project"}, "ground_state": {"method": "r²SCAN", "program": "our DFT code", "energy_above_hull_meV_per_atom": 6, "magnetic_order": "none"}, "notes_on_the_results": {"notes": ["Charges from +1 to −1 were calculated, in a supercell of 96 atoms whose images lie 9.7 Å apart. There, at one mean-value k-point, away from Γ, VASP relaxed ten defect structures with PBEsol, and then, with r²SCAN, the best at each charge that the defect held. A relaxation stops, often at its first step in the second functional, once it is predicted to gain under 4 meV more in the first or 8 meV in the second, and that gain is counted. One that runs out of steps may have up to 50 meV left. The size correction (after Kumagai and Oba) uses a static permittivity of 8.3 to 9.5 by axis. Of two sites it is on the one that is lowest at a charge of +1, by 0.03 eV in PBEsol. Its other charges were started only there, and on another site its levels may differ.", "Aligned by the mean electrostatic potential, HSE06's valence-band top lies 0.63 eV below r²SCAN's, and its conduction-band bottom 0.16 eV above r²SCAN's, whose gap is 3.89 eV with the supercell's settings. Unless it is said below, a deep level stays put while those edges move, so its depth changes by that edge's shift.", "The level (+1/0) is shallow: no deeper state of its electron was found by a search that began in PBEsol, and a hydrogen-like model with a calculated band mass of 0.28 free-electron masses binds it by roughly 0.05 eV.", "At a charge of +1, it has 4 N at 1.78 Å, where Ga had 4 N at 1.93 to 1.96 Å.", "These energies put the crystal 6 meV per atom above its competing phases of other formulas, which is within the functional's error, so it is taken as level with them, which narrows the chemical potentials' range or fixes them.", "With the Fermi level at the valence-band top, the formation energy is 7.97 eV at a charge of −1. By these runs that charge is never stable, and in a larger cell the defect may not keep it.", "N₂ is taken as no richer than at 1000 K and 1 bar, and all else is at 0 K. With the Fermi level less than 2.73 eV above the valence-band top its energy is below zero, so it would form until it had pushed the Fermi level back.", "Only the nearest neighbours are listed, so longer bonds may be left out. HSE06 often makes so wide a gap too narrow, by a few tenths of an eV or, in the widest, by over 2 eV, so levels may lie further from one edge or both than is given, and one just inside the true gap may be missed. The edges' error also passes into the formation energies of charged states, and of those with a shallow or localised carrier."]}, "run_times": {"this_property": ["Our DFT code, r²SCAN single point (12 atoms, 81 k-points): 15 s on 4 vCPUs (AMD EPYC 7R13).", "Our DFT code, HSE06 single point (12 atoms, 48 k-points): 28 s on 16 vCPUs (AMD EPYC).", "Our DFT code, r²SCAN single point with band energies (12 atoms, 162 k-points, bands at 4 k-points): 13 s on 4 vCPUs (AMD EPYC).", "Our DFT code, r²SCAN DFPT Γ-point phonons, permittivity and Born charges with their ground state (12 atoms, 81 k-points, further k-points of its own for the field's response): 54 s on 4 vCPUs (Intel Xeon 6975P-C).", "pydefect, finite-size charge corrections, 12 runs: 2 to 5 s each on 4 vCPUs, summing to 32 s.", "Its runs, timed or not, include those on the perfect crystal, and any on an element, but not those behind its hull of competing phases."]}}